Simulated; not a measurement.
{"formula": "Na3Ca(BO3)2", "space_group": "P-3m1", "property": "magnetic ground state among collinear orders", "method": {"name": "r²SCAN", "program": "dft", "known_error": "On oxides and halides that come out as metals without a U in our tests, it told rightly whether a magnet has a net moment or is an antiferromagnet in 25 of 44, and gave moments to 32 of 38 that have no magnetic order. Its competing phases and elements may have used any of our builds. Put on one zero, their energies agreed within 0.13 meV per atom in nine of ten, but about one magnetic run in fifty ended in another state."}, "notes": ["The moments are spins alone, and a site's is that within a sphere whose radius is about 0.4 of its atom's shortest bond.", "r²SCAN can give a metal moments that are too large, or that the real one lacks, and can choose the wrong order."], "caution": "Some of these results are doubtful; see the notes after them.", "values": {"magnetic_order": "ferromagnetic", "kind_of_order_is_decided_in_this_method": false, "net_moment_μB_per_formula_unit": 1.0, "magnetisation_T": 0.076, "site_moments_μB": {"O": 0.12}, "spin_polarisation_at_fermi_level_percent": -100, "whole_band_gap_of_the_insulating_spin_eV": 3.99, "list_of_orders": [{"order": "parallel spins", "energy_meV_per_magnetic_atom": 0}, {"order": "no moments", "energy_meV_per_magnetic_atom": 14.6}]}, "structure": {"cell": {"a": 5.333, "c": 6.242}, "sites": [["Na", "1a", 0, 0, 0], ["Na", "2d", "1/3", "2/3", 0.2117], ["Ca", "1b", 0, 0, 0.5], ["B", "2d", "1/3", "2/3", 0.7444], ["O", "6i", 0.1856, 0.8144, 0.7475]], "relaxed_in": "r²SCAN", "starting_structure": "a calculated one from the Alexandria database"}, "ground_state": {"method": "r²SCAN", "program": "dft", "energy_above_hull_meV_per_atom": 82}, "notes_on_the_results": {"notes": ["By their coarse meshes of k-points, the list's energies can be several meV off.", "The polarisation is averaged over about 0.1 eV, and is negative since it favours the minority spin.", "The magnetic order is undecided, since a rougher run with opposed spins, which are slight within the atomic spheres, ended near or below parallel spins and wasn't followed up. The values are for the lowest of the other states.", "No state is clearly lower than this one, of those found from seven collinear starts. The list's distances and energies, per O, are from rougher runs with fewer k-points, on the structure relaxed from parallel spins. With the full k-points, and relaxed only where that promised a gain, the best other state lies 14.7 meV per O higher. One rougher run, whose opposed spins are slight within the atomic spheres, ended level with parallel spins, and isn't counted among the other states. So parallel spins may lead by less or not at all.", "The ground state's Fermi level lies about 0.5 eV below a gap of about 3.1 eV, with 1 hole between them for every 12 atoms. It is a half-metal, with its gap in the majority spin. The crystal's carriers and moments are those of holes in its anions' p bands. A functional without exact exchange spreads such holes too far, and so can a hybrid on the same symmetric structure. A real crystal would probably trap them, on single anions or in bonds between two, and not be a magnetic metal."]}}